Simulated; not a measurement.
{"material": "amorphous SiO₂/largely crystalline HfO₂ with an oxide layer of 50% P and 50% Tc", "family": "dipole layers between amorphous silica and largely crystalline hafnia", "design": {"dopant": "P", "codopant": "Tc", "share": 50}, "added_cations_1e14_per_cm2": {"P": 3.63, "Tc": 3.63}, "method": "Learned potentials made this structure. NEP89 quenched the two films, and PET-MAD relaxed them, and then, with every mass set to 25 u, melted the middle of the stack at 5000 K, held it at 3200 K for 4.5 ps, cooled it to 1400 K in 9 ps and then to 100 K, and relaxed it. r²SCAN at 500 eV (PAW, Γ point, dipole correction) then relaxed it for up to 12 steps, towards 0.12 eV/Å. Atoms tagged 0 stayed where the potentials put them, and those tagged 2 moved as one body. The undoped stacks' and crystalline oxides' values were calculated beforehand in the DFT code, with the same PAW files. A threshold shift is the vacuum step of a blank, which is the same stack with a layer of HfO₂, less this stack's. In trials with P alone, no chain of bonds joined the silica to the hafnia in 3 of 16 cells. The shift of such a cell is that of two separate faces with the oxide between them, and not of a bonded gate stack. In trials with Tc alone, no chain of bonds joined the silica to the hafnia in 8 of 11 cells. The shift of such a cell is that of two separate faces with the oxide between them, and not of a bonded gate stack.", "check_against_measurements": "This method missed its check: for six elements, differences between mean shifts were 0.32 V off, where 0.25 was allowed and predicting no change gives 0.44. That supports a large change's direction, and not its size. The other quantities are unchecked. No measured shift was compared for P. No measured shift was compared for Tc.", "limits": "There is no silicon channel, gate metal or fixed charge, and the layer was put at the interface by hand. The potentials have no explicit long-range electrostatics. PET-MAD's energies favour large dipoles more than r²SCAN's do, so it probably exaggerates differences between layers. The slab's free faces can set its gap. The melt's height is fixed by an assumed volume for each oxide, which the added thickness mostly repeats.", "note": "This is one small glass. Its step scatters from glass to glass by 0.6 to 1.2 V, depending on the layer, so only the mean of many is a prediction. A state's shares are as the DFT code divides it among the atoms, and another division would give other shares.", "zero_of_the_shifts": "The blank only adds HfO₂ to HfO₂, which should shift nothing, yet its vacuum step lies 0.26 ± 0.05 V from that of the stack with no layer, for an unknown cause. So the zero of these shifts is unsure by about that much, and those from the blank were mostly more negative than the measured ones.", "r2SCAN": {"vacuum_step_hafnia_less_silica_eV": -2.358, "slab_gap_eV": 2.163, "highest_filled_state_shares": {"O": 0.96, "Si": 0.04, "Hf": 0.0, "P": 0.0, "Tc": 0.0}, "lowest_empty_state_shares": {"O": 0.49, "Si": 0.0, "Hf": 0.01, "P": 0.0, "Tc": 0.5}, "threshold_shift_V": 0.93, "largest_force_left_eV_per_angstrom": 0.286, "dopants": {"P": {"effective_coordination_number": 3.91, "oxygen_bond_angstrom": 1.536, "share_of_its_oxygens_on_Si": 0.0, "share_of_its_oxygens_on_Hf": 0.88}, "Tc": {"effective_coordination_number": 3.82, "oxygen_bond_angstrom": 1.715, "share_of_its_oxygens_on_Si": 0.0, "share_of_its_oxygens_on_Hf": 0.38}}, "Si_O_Si_bridges": 48, "oxygens_on_one_Si": 0, "O_O_bonds": 0}, "structure_from_the_learned_potentials": {"cell_angstrom": [10.5, 10.5, 32.0], "elements": "O Si Si Si O O O Si O O O Si Si O Si O Si Si Si O Si O O Si O O O Si Si O O O O O Si O O Si O O Si O O O O Si O O Si O O O O Si O Si O O O Si Si O O Si O O O O O O O O O O O O O O O Hf O O O Hf O O O Hf O O Hf O Hf O O O O Hf O O O Hf O O Hf O O Hf Hf Hf O O O Hf O Hf O O O O O Hf Hf Hf Hf O O O Hf Hf O O Hf O O O Hf Hf Hf O Hf O O O O P P O O O O O P O O Tc O Tc O Tc O O O O O O O O O O O O O O Tc P", "tags": "00111100000110111001000110100110001110100111110011010100111110001101111012212111111212121221211121122221122121122121221212122111122212221121222111111111111111111111111111111111", "positions_angstrom": [[3.377, 3.662, 6.157], [4.443, 4.417, 7.141], [7.154, 6.56, 9.326], [3.791, 1.138, 12.488], [7.622, 6.923, 12.495], [1.449, 6.471, 12.273], [4.053, 10.207, 8.605], [3.452, 9.07, 7.603], [10.32, 10.194, 5.97], [0.429, 7.787, 7.254], [9.6, 4.135, 7.468], [3.636, 8.862, 12.159], [4.85, 10.368, 10.009], [0.727, 4.237, 5.513], [4.777, 3.854, 12.703], [4.176, 1.037, 10.906], [0.875, 7.85, 11.59], [1.226, 7.245, 8.602], [0.24, 4.218, 8.587], [3.473, 4.772, 13.093], [5.361, 7.169, 7.085], [0.87, 9.965, 8.425], [9.397, 2.346, 5.48], [8.366, 8.098, 11.62], [0.784, 1.229, 10.271], [4.699, 8.564, 6.698], [8.233, 1.867, 11.095], [9.644, 3.925, 5.881], [10.428, 0.563, 9.1], [3.878, 7.366, 12.734], [9.065, 10.401, 9.641], [4.219, 6.012, 7.018], [7.773, 5.666, 8.113], [6.551, 6.678, 6.093], [1.345, 2.267, 11.379], [4.776, 3.619, 11.104], [9.919, 3.73, 9.89], [0.819, 9.331, 6.925], [4.634, 2.318, 13.256], [2.749, 7.837, 8.44], [1.814, 3.294, 6.36], [8.194, 7.582, 10.058], [2.238, 1.57, 12.517], [3.996, 10.145, 13.1], [6.107, 4.727, 13.03], [3.026, 6.069, 12.219], [6.019, 4.172, 6.748], [0.948, 5.666, 8.698], [7.85, 0.331, 10.616], [6.419, 0.27, 9.836], [9.992, 1.498, 7.847], [9.902, 8.175, 12.154], [1.41, 1.772, 5.949], [3.587, 4.17, 10.168], [2.364, 9.515, 6.474], [7.235, 5.285, 6.603], [7.231, 7.635, 19.166], [2.209, 3.391, 10.573], [0.652, 7.758, 10.006], [9.223, 3.181, 11.27], [7.191, 5.417, 12.028], [4.112, 3.984, 8.665], [5.928, 7.349, 8.613], [10.37, 1.303, 6.266], [6.616, 5.582, 10.507], [0.032, 2.822, 12.158], [1.483, 3.366, 7.958], [7.785, 9.626, 11.729], [4.602, 8.993, 10.85], [8.445, 4.396, 11.97], [3.35, 5.721, 10.643], [8.346, 4.826, 5.487], [8.528, 2.084, 17.896], [3.404, 5.305, 24.703], [10.403, 0.054, 24.7], [8.786, 9.87, 18.725], [6.902, 7.832, 24.513], [3.204, 9.316, 21.522], [5.312, 8.346, 16.507], [3.446, 7.556, 22.369], [6.162, 2.115, 20.187], [10.132, 7.355, 20.156], [9.964, 9.647, 21.923], [10.404, 3.831, 26.089], [1.559, 7.098, 22.71], [8.652, 2.537, 26.46], [0.182, 4.043, 20.652], [1.653, 1.167, 24.982], [5.14, 1.017, 22.806], [5.152, 7.789, 26.468], [3.404, 3.829, 26.085], [8.728, 1.15, 22.885], [5.155, 1.166, 24.983], [7.901, 0.454, 20.855], [1.683, 4.154, 22.902], [8.282, 3.546, 22.147], [3.402, 2.578, 24.499], [9.153, 8.015, 18.505], [2.299, 2.95, 18.736], [1.657, 4.977, 26.519], [3.403, 0.051, 24.697], [8.653, 6.423, 25.0], [1.652, 2.537, 26.453], [9.259, 5.702, 15.115], [4.155, 2.622, 19.328], [8.654, 10.234, 26.516], [10.404, 5.307, 24.707], [7.28, 0.726, 18.792], [10.402, 9.086, 26.095], [3.305, 0.872, 21.961], [4.919, 6.181, 22.958], [5.153, 2.536, 26.455], [10.396, 2.582, 24.501], [0.156, 3.007, 22.338], [5.154, 4.976, 26.518], [9.985, 7.611, 22.061], [10.394, 7.834, 24.514], [8.651, 7.79, 26.475], [3.592, 0.712, 19.954], [6.902, 2.58, 24.5], [3.504, 2.832, 21.307], [8.653, 1.17, 24.985], [6.792, 2.046, 22.059], [5.156, 6.418, 24.996], [6.905, 3.829, 26.088], [5.625, 3.713, 22.494], [10.224, 1.441, 20.95], [5.438, 2.035, 17.803], [4.17, 9.268, 19.504], [3.403, 9.085, 26.092], [6.905, 5.305, 24.705], [1.654, 10.232, 26.513], [0.82, 4.201, 18.865], [5.152, 10.232, 26.514], [1.651, 7.79, 26.467], [8.655, 4.978, 26.52], [7.107, 5.103, 22.507], [3.612, 4.319, 22.632], [6.904, 9.084, 26.094], [1.591, 1.382, 22.832], [1.654, 6.42, 24.997], [6.904, 0.052, 24.7], [3.401, 7.83, 24.511], [8.798, 6.193, 22.914], [10.464, 3.367, 17.168], [3.491, 5.858, 19.48], [9.548, 2.112, 16.73], [8.104, 7.917, 16.613], [5.789, 9.955, 18.881], [6.423, 2.461, 15.159], [2.884, 9.406, 17.879], [9.744, 5.58, 17.85], [9.275, 0.444, 21.583], [4.414, 4.697, 19.156], [2.094, 5.727, 18.87], [8.94, 4.751, 16.44], [5.434, 8.192, 20.973], [6.804, 8.964, 16.034], [1.833, 9.458, 15.228], [1.936, 8.564, 16.632], [4.329, 0.648, 15.6], [2.032, 8.97, 11.837], [8.858, 3.01, 15.603], [3.907, 3.39, 15.86], [0.336, 8.236, 17.271], [3.982, 7.226, 19.096], [6.824, 9.038, 14.362], [7.08, 0.07, 16.677], [7.886, 8.144, 21.547], [2.637, 7.098, 16.231], [6.69, 6.018, 20.847], [10.232, 0.892, 16.332], [3.321, 5.83, 21.067], [7.32, 4.897, 16.814], [5.02, 2.131, 16.02], [6.825, 7.557, 20.639]]}, "structure_after_r2SCAN": {"cell_angstrom": [10.5, 10.5, 32.0], "elements": "O Si Si Si O O O Si O O O Si Si O Si O Si Si Si O Si O O Si O O O Si Si O O O O O Si O O Si O O Si O O O O Si O O Si O O O O Si O Si O O O Si Si O O Si O O O O O O O O O O O O O O O Hf O O O Hf O O O Hf O O Hf O Hf O O O O Hf O O O Hf O O Hf O O Hf Hf Hf O O O Hf O Hf O O O O O Hf Hf Hf Hf O O O Hf Hf O O Hf O O O Hf Hf Hf O Hf O O O O P P O O O O O P O O Tc O Tc O Tc O O O O O O O O O O O O O O Tc P", "tags": "00111100000110111001000110100110001110100111110011010100111110001101111012212111111212121221211121122221122121122121221212122111122212221121222111111111111111111111111111111111", "positions_angstrom": [[3.377, 3.662, 6.157], [4.443, 4.417, 7.141], [7.15, 6.555, 9.326], [3.824, 1.156, 12.513], [7.623, 6.915, 12.509], [1.471, 6.462, 12.268], [4.053, 10.207, 8.605], [3.452, 9.07, 7.603], [10.32, 10.194, 5.97], [0.429, 7.787, 7.254], [9.6, 4.135, 7.468], [3.626, 8.874, 12.184], [4.849, 10.359, 10.016], [0.727, 4.237, 5.513], [4.793, 3.84, 12.714], [4.204, 1.033, 10.93], [0.883, 7.837, 11.594], [1.226, 7.245, 8.602], [0.24, 4.218, 8.587], [3.494, 4.77, 13.104], [5.361, 7.169, 7.085], [0.87, 9.965, 8.425], [9.397, 2.346, 5.48], [8.371, 8.084, 11.624], [0.801, 1.228, 10.267], [4.699, 8.564, 6.698], [8.236, 1.857, 11.106], [9.644, 3.925, 5.881], [10.428, 0.563, 9.1], [3.882, 7.376, 12.757], [9.072, 10.398, 9.655], [4.219, 6.012, 7.018], [7.773, 5.666, 8.113], [6.551, 6.678, 6.093], [1.357, 2.273, 11.374], [4.773, 3.601, 11.116], [9.916, 3.719, 9.885], [0.819, 9.331, 6.925], [4.688, 2.313, 13.302], [2.749, 7.837, 8.44], [1.814, 3.294, 6.36], [8.19, 7.575, 10.063], [2.274, 1.611, 12.518], [3.987, 10.157, 13.138], [6.122, 4.712, 13.03], [3.052, 6.071, 12.225], [6.019, 4.172, 6.748], [0.948, 5.666, 8.698], [7.856, 0.32, 10.628], [6.424, 0.241, 9.852], [9.992, 1.498, 7.847], [9.906, 8.146, 12.155], [1.41, 1.772, 5.949], [3.596, 4.173, 10.172], [2.364, 9.515, 6.474], [7.235, 5.285, 6.603], [8.258, 7.783, 19.912], [2.207, 3.409, 10.57], [0.665, 7.761, 10.011], [9.227, 3.173, 11.265], [7.196, 5.41, 12.025], [4.112, 3.984, 8.665], [5.928, 7.349, 8.613], [10.37, 1.303, 6.266], [6.614, 5.58, 10.511], [0.038, 2.814, 12.152], [1.483, 3.366, 7.958], [7.796, 9.615, 11.748], [4.583, 8.998, 10.871], [8.455, 4.396, 11.963], [3.387, 5.725, 10.655], [8.346, 4.826, 5.487], [9.313, 2.39, 18.745], [4.23, 5.476, 25.507], [11.229, 0.225, 25.504], [9.802, 10.07, 19.584], [7.729, 8.003, 25.316], [4.128, 9.45, 22.351], [6.621, 8.507, 16.941], [4.256, 7.688, 23.175], [7.013, 2.262, 20.892], [11.1, 7.561, 21.03], [10.787, 9.814, 22.801], [11.23, 4.002, 26.892], [2.393, 7.224, 23.561], [9.478, 2.708, 27.264], [0.994, 4.155, 21.434], [2.479, 1.338, 25.786], [5.976, 1.194, 23.6], [5.979, 7.96, 27.272], [4.23, 4.0, 26.889], [9.568, 1.354, 23.68], [5.981, 1.337, 25.786], [8.718, 0.569, 21.686], [2.48, 4.281, 23.704], [9.07, 3.725, 22.919], [4.228, 2.749, 25.303], [10.197, 8.202, 19.338], [3.092, 3.088, 19.551], [2.483, 5.148, 27.323], [4.229, 0.222, 25.5], [9.48, 6.594, 25.804], [2.479, 2.708, 27.257], [10.653, 5.972, 15.901], [4.978, 2.762, 20.067], [9.48, 10.404, 27.32], [11.23, 5.478, 25.511], [8.264, 0.834, 19.582], [11.229, 9.257, 26.899], [4.148, 1.006, 22.758], [5.772, 6.365, 23.753], [5.98, 2.707, 27.258], [11.222, 2.753, 25.305], [0.963, 3.129, 23.128], [5.98, 5.147, 27.322], [10.824, 7.783, 22.917], [11.221, 8.004, 25.317], [9.477, 7.961, 27.278], [4.48, 0.843, 20.756], [7.728, 2.751, 25.304], [4.32, 2.96, 22.107], [9.479, 1.341, 25.789], [7.6, 2.229, 22.79], [5.982, 6.589, 25.8], [7.731, 4.0, 26.892], [6.447, 3.88, 23.258], [11.041, 1.562, 21.729], [5.873, 2.259, 18.331], [5.125, 9.451, 20.283], [4.23, 9.256, 26.895], [7.732, 5.476, 25.508], [2.481, 10.403, 27.317], [1.62, 4.324, 19.645], [5.978, 10.403, 27.318], [2.477, 7.961, 27.27], [9.481, 5.149, 27.324], [7.91, 5.292, 23.295], [4.404, 4.426, 23.432], [7.73, 9.255, 26.898], [2.426, 1.527, 23.628], [2.48, 6.59, 25.8], [7.73, 0.223, 25.504], [4.227, 8.001, 25.315], [9.623, 6.348, 23.726], [11.224, 3.65, 17.883], [4.275, 6.005, 20.307], [10.197, 2.481, 17.474], [9.385, 8.351, 17.342], [6.721, 10.139, 19.588], [6.81, 2.801, 15.662], [4.024, 9.642, 18.523], [10.56, 5.892, 18.692], [10.095, 0.592, 22.405], [5.21, 4.86, 19.961], [2.884, 5.852, 19.686], [9.861, 5.213, 17.153], [6.407, 8.39, 21.64], [8.066, 9.298, 16.645], [2.625, 9.647, 16.051], [2.978, 8.745, 17.404], [5.22, 0.584, 16.088], [2.021, 8.972, 11.876], [9.396, 3.48, 16.497], [4.138, 3.13, 16.245], [1.506, 8.368, 18.282], [4.723, 7.403, 19.964], [8.262, 9.468, 14.997], [8.049, 0.364, 17.446], [8.792, 8.276, 22.323], [3.701, 7.319, 16.918], [7.576, 6.182, 21.593], [10.767, 1.282, 16.885], [4.112, 5.951, 21.892], [8.295, 5.793, 17.2], [5.506, 2.187, 16.531], [7.77, 7.708, 21.361]]}, "run_times": ["melt and quench of 2 cells with the learned potential PET-MAD, 64 runs (176 atoms): 3,109 to 8,227 s each on 4 vCPUs (AMD EPYC, Intel Xeon).", "r²SCAN relaxation, 126 runs (176 atoms): 161 to 2,006 s each on 16 vCPUs (AMD EPYC, Intel Xeon).", "HSE06 single point, 3 runs (176 atoms): 823 to 1,023 s each on 16 vCPUs (AMD EPYC)."]}